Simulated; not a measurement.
{"formula": "AuIrF6", "space_group": "P-1", "property": "Mössbauer parameters", "of": {"nucleus": "193Ir"}, "method": {"name": "r²SCAN+rVV10", "program": "dft", "known_error": "These runs use the DFT code's usual PAW data, as the ground state did."}, "notes": ["The hyperfine field rests on the calculated magnetic order, leaves out its orbital and dipolar parts, which can be as large, and isn't given as a value. It has hardly been tested at this nucleus, and may be several times off.", "Spin–orbit coupling is left out, which can move the gradients at and beside Au and Ir. In our tests it moved some heavy elements' by next to nothing, and Bi's in Bi₂Se₃ by over half.", "The gradients are those of the magnetic state, whose order, uneven filling of the orbitals or slight distortion can give a site a gradient or an asymmetry that the structure's symmetry forbids.", "The gradient at Ir depends on how its open d shell is filled, which spin–orbit coupling, left out here, can change. In our tests on four salts of Fe with nearly degenerate d orbitals, the splittings were mostly 1.6 to 3 times too large.", "The remaining notes are on the crystal's structure and ground state.", "Without a U, the gap in r²SCAN+rVV10 of a compound with moments on an open d shell can be several times too narrow.", "The magnetic orders were compared without spin–orbit coupling, which is strong on Ir, and can change which is lowest.", "r²SCAN+rVV10 can choose the wrong magnetic order, or give one to a crystal that really has none."], "structure": {"cell": {"a": 4.876, "b": 5.008, "c": 5.435, "alpha": 71.52, "beta": 74.35, "gamma": 60.97}, "sites": [["Au", "1a", 0, 0, 0], ["Ir", "1h", 0.5, 0.5, 0.5], ["F", "2i", 0.1154, 0.7444, 0.6984], ["F", "2i", 0.2485, 0.5508, 0.2458], ["F", "2i", 0.4751, 0.129, 0.7172]], "relaxed_in": "r²SCAN+rVV10", "starting_structure": "a calculated one from the Alexandria database"}, "values": {"sites": {"Ir": {"isomer_shift_mm_per_s": -1.52, "quadrupole_splitting_mm_per_s": -4.71, "Vzz_1e21_V_per_m2": -27.9, "asymmetry": 0.77, "Vzz_axis": "at 81° to its shortest bond (to F)", "contact_hyperfine_field_T": null}}}, "ground_state": {"method": "r²SCAN+rVV10", "program": "dft", "energy_above_hull_meV_per_atom": 41, "magnetic_order": "ferromagnetic", "kind_of_order_is_decided_in_this_method": false}, "notes_on_the_results": {"notes": ["The parameters are for atoms at rest. Velocities are for the γ ray of 73 keV. The splitting has the sign of eQVzz, for the ground level's tabulated quadrupole moment Q of +751 mb (Stone, IAEA, INDC(NDS)-0833, 2021).", "At Ir the calculation gives a contact hyperfine field of −51.4 T, counted as positive along the crystal's net spin moment.", "By Löwdin's projections in the DFT code, Ir's d orbitals hold 6.66 electrons, and dxy + dx²−y² − (dxz + dyz)/2 − dz² is −0.54, with z along the axis of Vzz. These counts move charge from anions to cations, so they compare only between sites with like neighbours, and to about 0.03 electron. A positive imbalance makes Vzz more positive, but uneven p orbitals, which aren't counted, often outweigh it.", "The isomer shift is against Ir metal, from the density at the nucleus by a straight line that is fitted to the measured shifts of 7 sites. So few sites make the known error itself unsure, and five of them are complex ions, which we calculated in salts of our own choice.", "The remaining notes are on the crystal's structure and ground state.", "The crystal's relaxation began in space group C2/m with 8 atoms in the primitive cell, and didn't keep that symmetry.", "We don't give the band gap with spin–orbit coupling, which is in doubt."]}, "run_times": {"this_property": ["r²SCAN+rVV10 single point with electric field gradients (32 atoms, 288 k-points, spin-polarised): 4.5 min on 16 vCPUs (Intel Xeon).", "r²SCAN+rVV10 single point (32 atoms, 288 k-points, spin-polarised): 3.7 min on 16 vCPUs (AMD EPYC).", "Together these used 2.2 vCPU-hours."]}}